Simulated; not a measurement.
{"formula": "Hg3AsS4Cl", "space_group": "P6_3mc", "property": "band gap under pressure", "method": {"name": "r²SCAN, from cells of slightly less and more volume with the shape and atoms relaxed, at 0 K", "program": "dft", "known_error": "In our tests of r²SCAN on nine mostly stiff crystals without moments, the gap's dE/d ln V was on average 1.0 eV from the measured one and its dE/dP 7 meV per GPa, though a soft crystal's error per GPa can be many times that."}, "notes": ["The slopes leave out spin–orbit coupling, which can change them.", "The remaining notes are on the crystal's structure and ground state.", "The gap in r²SCAN is typically 20 to 30% too narrow, by our tests."], "caution": "Some of these results are doubtful; see the notes after them.", "values": {"gap_slope_with_pressure_meV_per_GPa": null, "gap_slope_with_log_volume_eV": 1.54, "least_direct_gap_slope_with_log_volume_eV": 0.29, "hydrostatic_bulk_modulus_GPa": null}, "structure": {"cell": {"a": 7.511, "c": 9.263}, "sites": [["Hg", "6c", 0.4967, 0.5033, 0], ["As", "2a", 0, 0, 0.0166], ["S", "2b", "1/3", "2/3", 0.1349], ["S", "6c", 0.1487, 0.8513, 0.3853], ["Cl", "2b", "1/3", "2/3", 0.7115]], "relaxed_in": "r²SCAN", "starting_structure": "a measured one from the Crystallography Open Database"}, "ground_state": {"method": "r²SCAN", "program": "dft", "energy_above_hull_meV_per_atom": 11, "band_gap_eV": 1.75, "band_gap_with_spin_orbit_eV": 1.76, "magnetic_order": "none"}, "notes_on_the_results": {"notes": ["With 2% less and more volume (steps of 0.02 in ln V), and the shape and atoms relaxed, the pressure changes by +0.49 and −0.39 GPa, which is a bulk modulus of 22.0 GPa. Each 1% of volume changes a by 0.07% and c by 0.87%. Since layers, chains and molecules are too easily squeezed without dispersion forces, that modulus can't be trusted, and nor can a slope per GPa, so neither counts as a result.", "The r²SCAN gap changes by −32 meV when squeezed and by +29 meV when stretched, so dE/d ln V is 1.54 eV and dE/dP is −70.0 meV per GPa.", "The least direct gap changes by −5 meV when squeezed and by +6 meV when stretched, so its dE/d ln V is 0.29 eV and its dE/dP is −13.0 meV per GPa.", "A slope of under 1 eV in the volume is within the method's error, so even its sign is unsure.", "The remaining notes are on the crystal's structure and ground state.", "Its volume ends 5% larger than in the measured structure from which it began, which is beyond the usual error."]}, "run_times": {"this_property": ["r²SCAN relaxation in a fixed cell, 5 runs (18 atoms, 100 k-points): from 19 s (4 steps) to 29 s (5 steps) on 16 vCPUs (AMD EPYC), summing to 1.9 min.", "r²SCAN single point with band energies, 2 runs (18 atoms, 3×3×3 k-mesh, bands at 22 k-points): 29 s each on 4 vCPUs (AMD EPYC).", "r²SCAN single point with band energies (18 atoms, 3×3×3 k-mesh, bands at 29 k-points): 12 s on 16 vCPUs (AMD EPYC).", "Together these used 38 vCPU-minutes."]}}